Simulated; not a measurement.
{"formula": "LaPd2Si", "space_group": "Pnma", "property": "electric field gradients and quadrupole couplings", "method": {"name": "r²SCAN", "program": "our DFT code", "known_error": "In our tests on 74 crystals, 83 quadrupole couplings of various elements lay typically 10% from the measured ones, and within 25% four times in five, though small ones can be far off."}, "notes": ["The gradients are for atoms at rest. Vzz is the tensor's principal value of largest size. A coupling is the size of eQVzz/h, for the isotope's tabulated quadrupole moment Q (Stone, IAEA, INDC(NDS)-0833, 2021).", "The gradient at Pd is what is left of large parts that cancel. In our repeats of gradients over 0.3 × 10²¹ V/m² that passed our other checks, our DFT code's and VASP's sizes differed by over a quarter at 3 of 36 sites of Pd and 12 of 55 of Pt."], "caution": "Some of these results are doubtful; see the notes after them.", "structure": {"cell": {"a": 7.7, "b": 6.854, "c": 5.82}, "sites": [["La", "4c", 0.0314, 0.25, 0.1513], ["Pd", "8d", 0.1709, 0.0517, 0.5918], ["Si", "4c", 0.3714, 0.25, 0.8466]], "relaxed_in": "r²SCAN", "starting_structure": "a calculated one from the Alexandria database"}, "values": {"sites": {"La": {"Vzz_1e21_V_per_m2": 9.37, "asymmetry": 0.45, "Vzz_axis": "along b", "isotope": "139La", "quadrupole_coupling_size_MHz": 46.7, "highest_NQR_line_MHz": 9.79}, "Pd": {"Vzz_1e21_V_per_m2": 9.31, "asymmetry": 0.97, "isotope": "105Pd", "quadrupole_coupling_size_MHz": 149, "highest_NQR_line_MHz": 39.5}, "Si": {"Vzz_1e21_V_per_m2": 2.12, "asymmetry": 0.86}}}, "ground_state": {"method": "r²SCAN", "program": "our DFT code", "energy_above_hull_meV_per_atom": 17, "magnetic_order": "none"}, "notes_on_the_results": {"notes": ["At Pd and Si, a coarser mesh of k-points may change the gradient by up to a quarter, or by 0.04 × 10²¹ V/m² where it is small.", "Where the asymmetry is near 1, Vzz's sign and axis say little.", "The remaining notes are on the crystal's structure and ground state.", "The crystal lies 17 meV per atom above another structure of this formula, one from OQMD in space group Cmcm."]}, "run_times": {"this_property": ["Our DFT code, r²SCAN single point with electric field gradients, 2 runs (16 atoms): 11 s (300 k-points) and 24 s (630 k-points) on 16 vCPUs (Intel Xeon)."]}}